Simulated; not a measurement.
{"formula": "DyVO4", "space_group": "I4_1/amd", "property": "relaxed structure and ground state", "method": {"name": "LAK", "program": "VASP 6.6.1", "in_general": "The crystal is relaxed with density functional theory in VASP, a plane-wave PAW code, using LAK, a meta-GGA functional, with spin. DFT starts from a learned potential's guess (PET-MAD or PET-OMat) where that lies near the starting structure, and from the starting structure too where the guess goes far. A few collinear magnetic orders are tried wherever a moment survives, and the relaxation keeps the starting symmetry unless such an order lowers it. All this is at 0 K, for perfectly ordered crystals, without zero-point energy, spin–orbit coupling, a Hubbard U or long-range dispersion forces. VASP gives the energies, forces and stresses, and our own optimiser moves the atoms and the cell, with the stress corrected for the finite cutoff.", "caveats": ["Holding 4f in the core can leave false steps in formation energy against La and Lu, which keep it in the valence. We haven't measured them in LAK. A frozen 4f shell overstates the lanthanides' contraction. In our r²SCAN tests against measured cells, insulators' volumes were typically 2% too large with Pr or Nd and 1 to 2% too small with Dy to Tm, against 0.5% too large with Y, La or Lu.", "Our PAW files hold the 4f electrons of Dy in the core, as those of a trivalent ion, so its 4f moments and levels are left out unless a method treats that shell by name."]}, "notes": ["Dy is calculated as trivalent, with its 4f electrons held in the core, so their moment and levels are left out.", "Holding 4f in the core can leave false steps in formation energy against La and Lu, which keep it in the valence. We haven't measured them in LAK. A frozen 4f shell overstates the lanthanides' contraction. In our r²SCAN tests against measured cells, insulators' volumes were typically 2% too large with Pr or Nd and 1 to 2% too small with Dy to Tm, against 0.5% too large with Y, La or Lu."], "structure": {"origin_choice": 2, "cell": {"a": 7.158, "c": 6.337}, "sites": [["Dy", "4a", 0, 0.75, 0.125], ["V", "4b", 0, 0.25, 0.375], ["O", "16h", 0, 0.066, 0.2017]], "relaxed_in": "LAK", "starting_structure": "a measured one from the Crystallography Open Database", "before_relaxation": {"space_group": "I4_1/amd", "origin_choice": 2, "cell": {"a": 7.143, "c": 6.313}, "sites": [["Dy", "4a", 0, 0.75, 0.125], ["V", "4b", 0, 0.25, 0.375], ["O", "16h", 0, 0.065, 0.199]]}}, "values": {"volume_Å3_per_atom": 13.53, "density_g_per_cm3": 5.68, "formation_energy_eV_per_atom": -3.335, "band_gap_eV": 3.39, "least_direct_gap_eV": 3.39, "magnetic_order_without_4f_moments": "none"}, "measured": ["Measured at an unlisted temperature: a = 7.143 Å and c = 6.313 Å (Fuess and Kallel, Journal of Solid State Chemistry 5, 11, 1972; COD 1526060). The relaxed volume is 0.8% larger. In the measured cell, the relaxed fractional coordinates put every atom within 0.02 Å of its measured place."], "notes_on_the_results": {"notes": ["Relaxed DyVO₄: space group I4_1/amd, 12 atoms in the primitive cell, 13.53 Å³ per atom, 5.68 g/cm³", "Neighbours: Dy has 8 O (4 at 2.31 and 4 at 2.45 Å) [distorted DyO₈ triangular dodecahedron]. V has 4 O at 1.71 Å [VO₄ tetrahedron, angles 100 to 114°]. O has 1 V at 1.71 Å and 2 Dy at 2.31 and 2.45 Å. The shortest Dy–V distance is 3.17 Å, Dy–Dy 3.91 Å and V–V 3.91 Å.", "Formation energy: −3.335 eV per atom, from hcp Dy (space group P6_3/mmc, with weak ferromagnetic 5d moments in LAK), bcc V (space group Im-3m, antiferromagnetic in LAK, unlike the real metal) and O₂ molecules.", "Magnetism: no moments survive from a start with parallel spins. Dy's 4f moment is left out, since its 4f electrons are held in the core.", "Band gap (LAK): 3.39 eV, direct, at Γ."]}, "run_times": {"this_calculation": ["VASP, LAK single point, 2 runs (12 atoms): 1.9 min (5×5×5 k-mesh) and 5.1 min (3×3×3 k-mesh, spin-polarised, light settings) on 4 vCPUs (AMD EPYC).", "The learned potential PET-OMat, finite-difference Hessian to precondition DFT's relaxation (12 atoms): 15 s on 4 vCPUs (AMD EPYC).", "VASP, LAK relaxation (12 atoms, 3×3×3 k-mesh, 3 steps): 4.5 min on 4 vCPUs (AMD EPYC).", "VASP, LAK single point with band energies (12 atoms, 4×4×4 k-mesh, bands at 79 k-points): 6.5 min on 4 vCPUs (AMD EPYC).", "Together these used 73 vCPU-minutes."]}}